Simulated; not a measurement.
{"formula": "Cu2MnSnSe4", "space_group": "I-42m", "property": "surface energy and band edges", "of": {"face": "(0 0 1)", "termination": "half a plane of Cu, with 2 Se at 1.30 Å beneath it as cut", "pattern": "2 of 2 that end so"}, "method": {"name": "r²SCAN on a slab, with HSE06 for the band edges that are marked so", "program": "dft", "known_error": "Magnets with a gap are untested, and on ten faces of other crystals ionisation energies were on average 0.8 eV too low in r²SCAN and 0.4 eV off in HSE06, and up to 1.7 and 1.1 too low."}, "notes": ["The slab was started in the crystal's magnetic order, and no other was tried at the face.", "The moments are sizes, for each element's outermost atoms, however deep those lie. Each is within a sphere whose radius is about 0.4 of its atom's shortest bond, so a change in that bond at the face changes the value by that alone.", "The cut leaves half of one plane on each side, and a face that ends in a whole plane can have very different values.", "The cut breaks 12.0 Cu–Se (2.42 Å) bonds per nm², for the two new faces together.", "The slab's atoms weren't shaken in DFT, so any distortion that orders the orbitals at the face may have been missed. In our tests with a U on six faces whose ions have a choice of orbitals, shaking lowered two surface energies, by 12 and 23%.", "The slab is bare and stoichiometric. A learned potential (PET-OMat) chose its cut and starting positions, from which r²SCAN relaxed it, with its middle held. A reconstruction may have been missed.", "The values leave out spin–orbit coupling.", "The remaining notes are on the crystal's structure and ground state.", "r²SCAN can choose the wrong magnetic order, or give one to a crystal that really has none."], "caution": "Some of these results are doubtful; see the notes after them.", "structure": {"cell": {"a": 5.764, "c": 11.408}, "sites": [["Cu", "4d", 0, 0.5, 0.25], ["Mn", "2a", 0, 0, 0], ["Sn", "2b", 0, 0, 0.5], ["Se", "8i", 0.2468, 0.2468, 0.1362]], "relaxed_in": "r²SCAN", "starting_structure": "a calculated one from the Materials Project", "slab": {"atoms": 48, "thickness_A": 17.1, "surface_cell": {"a": 5.76, "b": 11.53, "gamma": 90.0}}}, "values": {"surface_energy_J_per_m2": 0.29, "ionisation_energy_eV": 4.93, "electron_affinity_eV": 4.77, "ionisation_energy_hse06_eV": 5.38, "electron_affinity_hse06_eV": 4.53, "gap_at_face_eV": 0.16, "tensile_surface_stress_averaged_over_directions_N_per_m": 0.0, "outer_atoms_move_out_from_slab_middle_A": {"Cu": -1.25}, "moment_within_spheres_of_topmost_atoms_μB": {"Mn": 4.28}, "their_moment_within_spheres_in_the_crystal_μB": {"Mn": 4.26}}, "ground_state": {"method": "r²SCAN", "program": "dft", "energy_above_hull_meV_per_atom": 12, "magnetic_order": "antiferromagnetic"}, "notes_on_the_results": {"notes": ["Relaxing moves Cu atoms by up to 1.3 Å, so the values are of a face that has rearranged, and may no longer end as it was cut.", "Another cut of this face gives 0.29 J/m².", "The remaining notes are on the crystal's structure and ground state.", "The ground state's band edges weren't searched for again with spin–orbit coupling, so its gap with that may be too wide.", "Calculated moments can open a gap as narrow as this crystal's in one that is really a metal, as r²SCAN's do in TaSe₂, though a real gap may also be wider."]}, "run_times": {"this_property": ["The learned potential PET-OMat, first guess at the structure, which DFT may not use (16 atoms): 9 s on 4 vCPUs (AMD EPYC).", "The learned potential PET-OMat, screening and relaxations of candidate slabs, 4 runs (at most 96 atoms): from 65 s (1 face) to 5.4 min (13 faces) on 16 vCPUs, summing to 9.2 min.", "r²SCAN relaxation in a fixed cell, 18 runs (spin-polarised, cell with vacuum): from 52 s (32 atoms, 8 k-points, 4 steps) to 16 min (96 atoms, 14 k-points, 8 steps) on 16 vCPUs (AMD EPYC), summing to 1.7 h.", "r²SCAN relaxation in a fixed cell (96 atoms, 16 k-points, spin-polarised, cell with vacuum, 6 steps): 8.6 min on 32 vCPUs (AMD EPYC).", "r²SCAN single point, 38 runs (spin-polarised): from 22 s (32 atoms, 6 k-points, cell with vacuum) to 28 min (80 atoms, 40 k-points, cell with vacuum) on 16 vCPUs (AMD EPYC), summing to 3.0 h.", "r²SCAN single point, 3 runs (96 atoms, spin-polarised, cell with vacuum): from 8.7 min to 17 min (both of those: 30 k-points) on 32 vCPUs, summing to 37 min.", "r²SCAN single point with band energies, 3 runs (spin-polarised): from 14 s (16 atoms, 64 k-points, bands at 1 k-point) to 3.5 min (48 atoms, 15 k-points, bands at 18 k-points, cell with vacuum) on 16 vCPUs (AMD EPYC), summing to 6.5 min.", "r²SCAN single point with band energies (16 atoms, 25 k-points, bands at 1 k-point, spin-polarised): 19 s on 4 vCPUs (AMD EPYC).", "HSE06 single point with band energies, 3 runs (16 atoms, 25 k-points, spin-polarised): from 58 s (bands at 1 k-point) to 87 s (bands at 5 k-points) on 16 vCPUs (AMD EPYC), summing to 3.4 min.", "PBEsol+U single point, 2 runs (16 atoms, 15 k-points, spin-polarised): 13 to 14 s each on 4 vCPUs (AMD EPYC).", "PBEsol+U search for the lowest filling of the orbitals (16 atoms, 15 k-points, spin-polarised, light settings): 15 s on 4 vCPUs (AMD EPYC).", "HSE06 single point, 6 runs (spin-polarised, cell with vacuum): from 4.3 min (32 atoms, 6 k-points) to 21 min (64 atoms, 4 k-points) on 16 vCPUs (AMD EPYC), summing to 73 min.", "HSE06 single point (48 atoms, 6 k-points, spin-polarised, cell with vacuum): 7.3 min on 32 vCPUs (AMD EPYC).", "Together these used 128 vCPU-hours.", "These runs were for 8 cuts of its faces together."]}}